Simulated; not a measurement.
{"formula": "BaPd(SO4)2", "space_group": "C2/m", "property": "infrared spectrum", "method": {"name": "r²SCAN, from the harmonic vibrations at Γ and the Born charges", "program": "dft", "known_error": "In our tests of r²SCAN on 200 measured infrared and Raman lines of 41 crystals, half of the frequencies were within 1.6% and nine in ten within 7%, soft ones worst, but no intensity was compared with a measurement."}, "notes": ["By symmetry, the optical modes are 9Ag + 6Bg, seen in Raman spectra alone; and 7Au + 11Bu, seen in infrared spectra alone.", "Only a few kinds of bond are examined in naming a mode's motion, so it may also stretch others.", "The lines are at their harmonic, transverse frequencies. Stability away from Γ wasn't calculated. Intensities are areas, averaged over directions and for a mole of the formula as it's written. A relative one has the largest as 100, and is null where symmetry forbids the line. Brackets give the direction of the field that is absorbed. Only the main shares of the kinetic energy are given.", "The remaining notes are on the crystal's structure and ground state.", "In our tests on compounds of Rh, Ir, Pd, Pt or Au with oxygen or a halogen, the gap in r²SCAN was typically 30 to 50% narrower than HSE06's, which may itself be too wide."], "values": {"infrared_active_lines": 18, "strongest_line_cm-1": 940, "its_intensity_km_per_mol": 3479, "total_intensity_km_per_mol": 7743, "highest_polar_longitudinal_frequency_cm-1": 1288, "lines": [{"frequency_cm-1": 68, "symmetry": "Bg", "relative_intensity": null, "raman_active": true, "kinetic_energy": "O 99%", "motion": "turns SO₄ groups"}, {"frequency_cm-1": 75, "symmetry": "Bu (⊥ b)", "relative_intensity": 2, "raman_active": false, "kinetic_energy": "O 58%, Ba 30%"}, {"frequency_cm-1": 86, "symmetry": "Au (∥ b)", "relative_intensity": 2, "raman_active": false, "kinetic_energy": "Ba 68%, Pd 15%"}, {"frequency_cm-1": 104, "symmetry": "Ag", "relative_intensity": null, "raman_active": true, "kinetic_energy": "O 69%, S 31%", "motion": "shifts SO₄ groups"}, {"frequency_cm-1": 108, "symmetry": "Bu (⊥ b)", "relative_intensity": 0, "raman_active": false, "kinetic_energy": "Pd 48%, Ba 33%, O 19%"}, {"frequency_cm-1": 117, "symmetry": "Au (∥ b)", "relative_intensity": 0, "raman_active": false, "kinetic_energy": "O 92%", "motion": "turns SO₄ groups"}, {"frequency_cm-1": 126, "symmetry": "Bg", "relative_intensity": null, "raman_active": true, "kinetic_energy": "O 80%, S 20%", "motion": "shifts SO₄ groups"}, {"frequency_cm-1": 128, "symmetry": "Bu (⊥ b)", "relative_intensity": 2, "raman_active": false, "kinetic_energy": "Ba 66%, Pd 15%"}, {"frequency_cm-1": 169, "symmetry": "Ag", "relative_intensity": null, "raman_active": true, "kinetic_energy": "O 77%, S 23%", "motion": "shifts SO₄ groups"}, {"frequency_cm-1": 189, "symmetry": "Bu (⊥ b)", "relative_intensity": 3, "raman_active": false, "kinetic_energy": "O 43%, Pd 38%"}, {"frequency_cm-1": 201, "symmetry": "Au (∥ b)", "relative_intensity": 0, "raman_active": false, "kinetic_energy": "O 88%", "motion": "turns SO₄ groups"}, {"frequency_cm-1": 258, "symmetry": "Bg", "relative_intensity": null, "raman_active": true, "kinetic_energy": "O 92%", "motion": "turns SO₄ groups"}, {"frequency_cm-1": 267, "symmetry": "Ag", "relative_intensity": null, "raman_active": true, "kinetic_energy": "O 80%, S 20%"}, {"frequency_cm-1": 305, "symmetry": "Au (∥ b)", "relative_intensity": 10, "raman_active": false, "kinetic_energy": "O 58%, Pd 38%"}, {"frequency_cm-1": 340, "symmetry": "Bu (⊥ b)", "relative_intensity": 2, "raman_active": false, "kinetic_energy": "O 43%, Pd 41%, S 15%"}, {"frequency_cm-1": 409, "symmetry": "Ag", "relative_intensity": null, "raman_active": true, "kinetic_energy": "O 99%", "motion": "bends SO₄ groups"}, {"frequency_cm-1": 412, "symmetry": "Bu (⊥ b)", "relative_intensity": 1, "raman_active": false, "kinetic_energy": "O 99%", "motion": "bends SO₄ groups"}, {"frequency_cm-1": 502, "symmetry": "Bg", "relative_intensity": null, "raman_active": true, "kinetic_energy": "O 99%", "motion": "bends SO₄ groups"}, {"frequency_cm-1": 526, "symmetry": "Au (∥ b)", "relative_intensity": 3, "raman_active": false, "kinetic_energy": "O 96%", "motion": "bends SO₄ groups"}, {"frequency_cm-1": 573, "symmetry": "Bu (⊥ b)", "relative_intensity": 5, "raman_active": false, "kinetic_energy": "O 73%, S 26%", "motion": "bends SO₄ groups"}, {"frequency_cm-1": 592, "symmetry": "Ag", "relative_intensity": null, "raman_active": true, "kinetic_energy": "O 77%, S 23%", "motion": "bends SO₄ groups"}, {"frequency_cm-1": 603, "symmetry": "Bg", "relative_intensity": null, "raman_active": true, "kinetic_energy": "O 70%, S 30%", "motion": "bends SO₄ groups"}, {"frequency_cm-1": 615, "symmetry": "Au (∥ b)", "relative_intensity": 5, "raman_active": false, "kinetic_energy": "O 65%, S 31%", "motion": "bends SO₄ groups"}, {"frequency_cm-1": 665, "symmetry": "Ag", "relative_intensity": null, "raman_active": true, "kinetic_energy": "O 84%, S 16%", "motion": "bends SO₄ groups"}, {"frequency_cm-1": 684, "symmetry": "Bu (⊥ b)", "relative_intensity": 5, "raman_active": false, "kinetic_energy": "O 81%", "motion": "bends SO₄ groups"}, {"frequency_cm-1": 940, "symmetry": "Au (∥ b)", "relative_intensity": 100, "raman_active": false, "kinetic_energy": "O 59%, S 41%", "motion": "stretches S–O antisymmetrically"}, {"frequency_cm-1": 954, "symmetry": "Bu (⊥ b)", "relative_intensity": 13, "raman_active": false, "kinetic_energy": "O 92%", "motion": "stretches S–O"}, {"frequency_cm-1": 963, "symmetry": "Bg", "relative_intensity": null, "raman_active": true, "kinetic_energy": "O 60%, S 40%", "motion": "stretches S–O antisymmetrically"}, {"frequency_cm-1": 973, "symmetry": "Ag", "relative_intensity": null, "raman_active": true, "kinetic_energy": "O 97%", "motion": "stretches S–O symmetrically"}, {"frequency_cm-1": 1081, "symmetry": "Bu (⊥ b)", "relative_intensity": 40, "raman_active": false, "kinetic_energy": "O 67%, S 33%", "motion": "stretches S–O antisymmetrically"}, {"frequency_cm-1": 1136, "symmetry": "Ag", "relative_intensity": null, "raman_active": true, "kinetic_energy": "O 60%, S 40%", "motion": "stretches S–O antisymmetrically"}, {"frequency_cm-1": 1242, "symmetry": "Ag", "relative_intensity": null, "raman_active": true, "kinetic_energy": "O 56%, S 44%", "motion": "stretches S–O antisymmetrically"}, {"frequency_cm-1": 1244, "symmetry": "Bu (⊥ b)", "relative_intensity": 29, "raman_active": false, "kinetic_energy": "O 56%, S 44%", "motion": "stretches S–O antisymmetrically"}]}, "structure": {"cell": {"a": 10.408, "b": 5.069, "c": 8.14, "beta": 118.7}, "sites": [["Ba", "2a", 0, 0, 0], ["Pd", "2c", 0, 0, 0.5], ["S", "4i", 0.406, 0, 0.232], ["O", "4i", 0.285, 0, 0.2724], ["O", "4i", 0.3637, 0, 0.0317], ["O", "8j", 0.0027, 0.2606, 0.314]], "relaxed_in": "r²SCAN", "starting_structure": "a calculated one from the Alexandria database"}, "ground_state": {"method": "r²SCAN", "program": "dft", "energy_above_hull_meV_per_atom": 25, "magnetic_order": "none"}, "notes_on_the_results": {"notes": ["The Born charges, as means over directions and each element's atoms, are 2.78 for Ba, 1.86 for Pd, 3.80 for S and −1.53 for O. A line's dipole needn't follow from the mean Born charges, since their principal values run from 0.44 to 2.85 for Pd, from 2.61 to 5.23 for S and from −3.16 to −0.65 for O."]}, "run_times": {"this_property": ["r²SCAN DFPT Γ-point phonons, permittivity and Born charges with their ground state (12 atoms, 100 k-points, further k-points of its own for the field's response): 56 s on 16 vCPUs (Intel Xeon)."]}}